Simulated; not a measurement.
{"formula": "Pt4SnGe", "space_group": "C2/c", "property": "band gap", "method": {"name": "HSE06, without phonons or spin–orbit coupling", "program": "dft", "known_error": "In our tests HSE06 closed several narrow gaps, of up to 0.3 eV, and an optical one of 0.75 eV. A zero can also be false where the real crystal has a lower symmetry."}, "structure": {"cell": {"a": 14.437, "b": 4.166, "c": 7.096, "beta": 99.24}, "sites": [["Pt", "8f", 0.0787, 0.2046, 0.9407], ["Pt", "8f", 0.1911, 0.2634, 0.6466], ["Sn", "4e", 0, 0.2979, 0.25], ["Ge", "4c", 0.25, 0.25, 0]], "relaxed_in": "r²SCAN", "starting_structure": "a calculated one from the Alexandria database"}, "values": {"band_gap_eV": 0.0, "band_gap_with_spin_orbit_eV": null}, "ground_state": {"method": "r²SCAN", "program": "dft", "energy_above_hull_meV_per_atom": 89, "band_gap_eV": 0.0, "band_gap_with_spin_orbit_eV": 0.0, "magnetic_order": "none"}, "notes_on_the_results": {"notes": ["HSE06 with spin–orbit coupling wasn't run, since so plain a metal would have no gap with it either."]}, "run_times": {"this_property": ["HSE06 single point with band energies (12 atoms, 80 k-points, bands at 9 k-points): 71 s on 16 vCPUs (Intel Xeon)."]}}